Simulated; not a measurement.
{"material": "amorphous SiO₂/largely crystalline HfO₂ with an oxide layer of 75% Zr and 25% Sn", "family": "dipole layers between amorphous silica and largely crystalline hafnia", "design": {"dopant": "Zr", "codopant": "Sn", "share": 25}, "added_cations_1e14_per_cm2": {"Sn": 1.81, "Zr": 5.44}, "method": "Learned potentials made this structure. NEP89 quenched the two films, and PET-MAD relaxed them, and then, with every mass set to 25 u, melted the middle of the stack at 5000 K, held it at 3200 K for 4.5 ps, cooled it to 1400 K in 9 ps and then to 100 K, and relaxed it. r²SCAN at 500 eV (PAW, Γ point, dipole correction) then relaxed it for up to 12 steps, towards 0.12 eV/Å. Atoms tagged 0 stayed where the potentials put them, and those tagged 2 moved as one body. The undoped stacks' and crystalline oxides' values were calculated beforehand in the DFT code, with the same PAW files. A threshold shift is the vacuum step of a blank, which is the same stack with a layer of HfO₂, less this stack's.", "check_against_measurements": "This method missed its check: for six elements, differences between mean shifts were 0.32 V off, where 0.25 was allowed and predicting no change gives 0.44. That supports a large change's direction, and not its size. The other quantities are unchecked. No measured shift was compared for Sn. No measured shift was compared for Zr.", "limits": "There is no silicon channel, gate metal or fixed charge, and the layer was put at the interface by hand. The potentials have no explicit long-range electrostatics. PET-MAD's energies favour large dipoles more than r²SCAN's do, so it probably exaggerates differences between layers. The slab's free faces can set its gap. The melt's height is fixed by an assumed volume for each oxide, which the added thickness mostly repeats.", "note": "This is one small glass. Its step scatters from glass to glass by 0.6 to 1.2 V, depending on the layer, so only the mean of many is a prediction. A state's shares are as the DFT code divides it among the atoms, and another division would give other shares.", "zero_of_the_shifts": "The blank only adds HfO₂ to HfO₂, which should shift nothing, yet its vacuum step lies 0.26 ± 0.05 V from that of the stack with no layer, for an unknown cause. So the zero of these shifts is unsure by about that much, and those from the blank were mostly more negative than the measured ones. This layer's mean shift is negative from the blank and positive from the stack with no layer, so the calculation doesn't show which way it moves a threshold.", "threshold_shift_of_all_cells_V": {"mean": -0.15, "standard_error": 0.069, "cells": 124, "mean_from_the_stack_with_no_layer": 0.107}, "r2SCAN": {"vacuum_step_hafnia_less_silica_eV": -0.905, "slab_gap_eV": 3.546, "highest_filled_state_shares": {"Si": 0.07, "O": 0.93, "Hf": 0.0, "Sn": 0.0, "Zr": 0.0}, "lowest_empty_state_shares": {"Si": 0.02, "O": 0.55, "Hf": 0.06, "Sn": 0.27, "Zr": 0.1}, "threshold_shift_V": -1.116, "largest_force_left_eV_per_angstrom": 0.115, "dopants": {"Sn": {"effective_coordination_number": 4.56, "oxygen_bond_angstrom": 2.005, "share_of_its_oxygens_on_Si": 0.22, "share_of_its_oxygens_on_Hf": 0.44}, "Zr": {"effective_coordination_number": 5.25, "oxygen_bond_angstrom": 2.081, "share_of_its_oxygens_on_Si": 0.38, "share_of_its_oxygens_on_Hf": 0.42}}, "Si_O_Si_bridges": 41, "oxygens_on_one_Si": 13, "O_O_bonds": 0}, "structure_from_the_learned_potentials": {"cell_angstrom": [10.5, 10.5, 29.0], "elements": "Si O O Si O O Si O O O O O O O O O O O Si Si O Si O O O O Si Si O O Si O O Si Si O Si O Si Si O O O O Si Si O O O O O O O Si Si O O O Si Si Si O O Si O O O Si O O O Si O Hf Hf O Hf O O O Hf O O Hf O O O O O O Hf Hf Hf O O O O Hf O Hf Hf O O Hf Hf O O Hf O Hf Hf O Hf O Hf O Hf O O O O O Hf O O Hf O O O Hf O O O O O O O O O O O Hf O Hf Sn O O O O O O O O Zr O O Sn O Zr O O Zr O O O Zr Zr Zr", "tags": "110110010111001001101111011001000100010100000111100100100011011010001010111222122112212221121211222211121221122221121111221122121121211221221112111111111111111111111111", "positions_angstrom": [[5.373, 9.696, 10.736], [3.28, 6.693, 9.611], [6.627, 9.704, 5.227], [10.007, 3.928, 15.145], [6.81, 6.092, 12.19], [6.718, 4.893, 7.421], [4.509, 2.993, 8.134], [5.906, 2.901, 8.948], [7.6, 8.615, 7.519], [2.466, 0.176, 12.245], [7.434, 7.22, 9.722], [5.4, 0.457, 11.743], [5.556, 5.339, 5.084], [1.045, 4.351, 5.744], [4.1, 9.811, 9.708], [8.348, 3.036, 8.084], [1.243, 9.675, 5.358], [7.45, 4.666, 10.023], [0.031, 5.909, 10.529], [0.204, 8.68, 6.134], [5.282, 8.354, 11.606], [8.871, 1.076, 15.085], [9.605, 8.193, 14.59], [0.189, 7.237, 9.665], [4.457, 6.346, 7.203], [7.95, 2.108, 18.196], [2.781, 6.581, 11.153], [7.862, 9.688, 6.304], [9.864, 2.401, 6.047], [10.192, 4.659, 9.588], [4.021, 10.445, 8.244], [7.293, 3.114, 5.636], [2.915, 6.08, 5.111], [10.441, 3.094, 9.354], [3.371, 5.82, 8.266], [4.822, 3.277, 6.555], [7.117, 3.914, 8.665], [9.346, 5.02, 14.128], [1.555, 5.878, 6.0], [7.638, 6.059, 10.798], [3.652, 4.265, 8.684], [3.831, 10.454, 5.123], [1.917, 5.953, 7.581], [3.85, 1.557, 8.333], [6.113, 4.17, 6.082], [1.635, 9.446, 11.655], [9.107, 9.29, 9.644], [1.41, 5.685, 11.319], [2.47, 8.052, 11.769], [1.891, 1.73, 5.976], [5.171, 9.845, 7.262], [10.169, 1.963, 10.316], [8.015, 0.734, 6.792], [0.844, 2.901, 6.481], [9.365, 9.212, 13.242], [9.223, 9.119, 5.626], [2.683, 10.059, 7.408], [0.941, 3.118, 8.094], [0.099, 8.812, 9.306], [7.689, 8.719, 9.144], [2.395, 0.167, 5.921], [3.936, 5.916, 12.018], [8.973, 0.159, 13.753], [8.362, 2.306, 6.613], [1.209, 9.646, 10.105], [4.749, 7.971, 5.204], [0.517, 7.113, 5.743], [4.431, 6.442, 5.589], [6.639, 9.755, 9.748], [0.293, 8.938, 7.741], [1.096, 4.333, 15.249], [5.069, 9.499, 5.663], [10.356, 0.22, 20.116], [6.568, 2.142, 19.761], [9.103, 0.461, 18.449], [3.725, 9.104, 22.097], [4.842, 7.355, 22.386], [6.207, 0.352, 23.858], [5.22, 5.603, 18.243], [3.723, 5.609, 22.097], [4.84, 0.354, 22.383], [10.384, 5.705, 18.344], [9.574, 0.211, 16.324], [7.506, 9.098, 23.486], [3.725, 2.106, 22.095], [10.362, 7.42, 20.276], [8.975, 5.601, 22.097], [6.251, 2.098, 21.9], [8.65, 0.348, 23.908], [7.665, 7.343, 20.165], [9.062, 7.307, 18.709], [2.257, 9.102, 23.49], [1.238, 5.609, 19.784], [3.401, 3.856, 23.909], [2.394, 0.268, 19.988], [5.126, 3.835, 20.198], [8.65, 3.847, 23.907], [4.84, 3.857, 22.383], [8.654, 7.35, 23.914], [7.502, 2.097, 23.484], [3.948, 0.366, 18.566], [6.452, 3.855, 15.744], [1.875, 10.057, 15.35], [2.254, 2.104, 23.485], [3.956, 7.377, 18.653], [0.958, 3.855, 23.859], [8.976, 9.098, 22.097], [1.28, 9.092, 19.74], [7.663, 3.881, 19.979], [10.094, 7.35, 22.389], [10.09, 3.849, 22.384], [1.005, 9.093, 21.906], [7.505, 5.599, 23.486], [8.065, 9.075, 18.294], [6.648, 9.143, 19.844], [3.406, 7.357, 23.916], [1.297, 2.091, 19.777], [7.309, 1.22, 15.458], [2.761, 2.07, 18.304], [5.148, 0.496, 20.23], [6.253, 9.096, 21.902], [6.213, 7.35, 23.86], [5.61, 2.048, 15.946], [2.385, 7.376, 19.977], [6.208, 3.853, 23.858], [2.254, 5.605, 23.489], [5.289, 2.153, 18.108], [1.001, 2.098, 21.901], [10.44, 2.124, 18.342], [9.151, 3.878, 18.473], [6.252, 5.6, 21.901], [7.676, 0.405, 19.997], [1.002, 5.598, 21.904], [10.38, 3.892, 20.233], [9.29, 4.072, 16.549], [3.4, 0.356, 23.908], [8.974, 2.097, 22.094], [4.356, 8.964, 14.099], [0.963, 7.349, 23.865], [0.959, 0.354, 23.859], [5.175, 9.077, 18.552], [6.548, 5.592, 19.812], [5.138, 7.222, 20.289], [10.09, 0.349, 22.384], [4.142, 0.308, 13.228], [4.459, 0.23, 16.544], [2.365, 3.898, 19.982], [9.721, 2.393, 14.684], [2.612, 5.636, 18.078], [0.268, 9.226, 12.481], [1.751, 7.431, 15.828], [8.23, 8.357, 12.529], [9.176, 6.055, 11.461], [5.602, 5.53, 16.097], [3.965, 4.11, 16.482], [6.64, 6.73, 14.688], [3.503, 9.042, 15.951], [7.846, 5.742, 18.182], [2.499, 5.533, 15.888], [4.114, 5.89, 14.634], [0.068, 8.821, 18.037], [0.424, 8.977, 16.011], [2.734, 9.122, 18.029], [4.542, 1.836, 14.307], [4.361, 7.374, 16.637], [5.086, 7.071, 13.124], [8.334, 6.6, 13.636], [3.825, 3.822, 18.538]]}, "structure_after_r2SCAN": {"cell_angstrom": [10.5, 10.5, 29.0], "elements": "Si O O Si O O Si O O O O O O O O O O O Si Si O Si O O O O Si Si O O Si O O Si Si O Si O Si Si O O O O Si Si O O O O O O O Si Si O O O Si Si Si O O Si O O O Si O O O Si O Hf Hf O Hf O O O Hf O O Hf O O O O O O Hf Hf Hf O O O O Hf O Hf Hf O O Hf Hf O O Hf O Hf Hf O Hf O Hf O Hf O O O O O Hf O O Hf O O O Hf O O O O O O O O O O O Hf O Hf Sn O O O O O O O O Zr O O Sn O Zr O O Zr O O O Zr Zr Zr", "tags": "110110010111001001101111011001000100010100000111100100100011011010001010111222122112212221121211222211121221122221121111221122121121211221221112111111111111111111111111", "positions_angstrom": [[5.382, 9.741, 10.752], [3.308, 6.674, 9.631], [6.627, 9.704, 5.227], [10.114, 4.102, 15.292], [6.858, 6.166, 12.224], [6.718, 4.893, 7.421], [4.509, 2.993, 8.134], [5.902, 2.912, 8.956], [7.6, 8.615, 7.519], [2.543, 0.216, 12.27], [7.443, 7.249, 9.748], [5.408, 0.522, 11.736], [5.556, 5.339, 5.084], [1.045, 4.351, 5.744], [4.113, 9.82, 9.712], [8.348, 3.036, 8.084], [1.243, 9.675, 5.358], [7.463, 4.696, 10.017], [0.07, 5.944, 10.56], [0.204, 8.68, 6.134], [5.297, 8.425, 11.662], [9.006, 1.225, 15.237], [9.736, 8.298, 14.713], [0.22, 7.262, 9.682], [4.457, 6.346, 7.203], [8.218, 2.282, 18.358], [2.82, 6.62, 11.185], [7.862, 9.688, 6.304], [9.864, 2.401, 6.047], [10.247, 4.678, 9.629], [4.021, 10.445, 8.244], [7.293, 3.114, 5.636], [2.915, 6.08, 5.111], [10.473, 3.112, 9.378], [3.371, 5.82, 8.266], [4.822, 3.277, 6.555], [7.117, 3.914, 8.665], [9.474, 5.171, 14.236], [1.555, 5.878, 6.0], [7.656, 6.08, 10.817], [3.652, 4.265, 8.684], [3.831, 10.454, 5.123], [1.917, 5.953, 7.581], [3.85, 1.557, 8.333], [6.113, 4.17, 6.082], [1.674, 9.506, 11.677], [9.115, 9.303, 9.638], [1.443, 5.731, 11.361], [2.493, 8.1, 11.762], [1.891, 1.73, 5.976], [5.171, 9.845, 7.262], [10.188, 1.967, 10.318], [8.015, 0.734, 6.792], [0.844, 2.901, 6.481], [9.476, 9.319, 13.387], [9.223, 9.119, 5.626], [2.683, 10.059, 7.408], [0.941, 3.118, 8.094], [0.114, 8.837, 9.317], [7.692, 8.74, 9.148], [2.395, 0.167, 5.921], [3.966, 5.993, 12.096], [9.138, 0.277, 13.921], [8.362, 2.306, 6.613], [1.202, 9.686, 10.134], [4.749, 7.971, 5.204], [0.517, 7.113, 5.743], [4.431, 6.442, 5.589], [6.646, 9.777, 9.758], [0.293, 8.938, 7.741], [1.207, 4.492, 15.409], [5.069, 9.499, 5.663], [10.651, 0.407, 20.27], [6.841, 2.324, 19.905], [9.37, 0.645, 18.621], [4.042, 9.291, 22.259], [5.159, 7.543, 22.548], [6.524, 0.54, 24.02], [5.496, 5.77, 18.343], [4.04, 5.796, 22.259], [5.157, 0.542, 22.545], [10.672, 5.877, 18.498], [9.732, 0.382, 16.472], [7.823, 9.285, 23.648], [4.042, 2.294, 22.257], [10.665, 7.607, 20.43], [9.292, 5.789, 22.26], [6.568, 2.286, 22.062], [8.967, 0.536, 24.07], [7.955, 7.529, 20.345], [9.34, 7.492, 18.894], [2.574, 9.29, 23.652], [1.528, 5.794, 19.943], [3.718, 4.044, 24.072], [2.688, 0.445, 20.149], [5.416, 4.021, 20.338], [8.967, 4.034, 24.069], [5.157, 4.044, 22.545], [8.972, 7.538, 24.076], [7.819, 2.285, 23.646], [4.217, 0.549, 18.73], [6.562, 3.997, 15.766], [2.034, 10.193, 15.469], [2.571, 2.292, 23.647], [4.236, 7.556, 18.792], [1.275, 4.042, 24.021], [9.294, 9.285, 22.259], [1.565, 9.277, 19.89], [7.947, 4.061, 20.137], [10.411, 7.537, 22.551], [10.407, 4.037, 22.546], [1.322, 9.28, 22.068], [7.822, 5.786, 23.648], [8.334, 9.251, 18.463], [6.929, 9.324, 20.001], [3.723, 7.544, 24.078], [1.573, 2.278, 19.934], [7.44, 1.359, 15.6], [3.024, 2.253, 18.47], [5.438, 0.689, 20.378], [6.57, 9.284, 22.064], [6.53, 7.538, 24.022], [5.726, 2.191, 16.017], [2.685, 7.568, 20.124], [6.525, 4.04, 24.02], [2.571, 5.792, 23.651], [5.547, 2.325, 18.222], [1.318, 2.286, 22.064], [10.712, 2.309, 18.493], [9.419, 4.057, 18.642], [6.569, 5.787, 22.063], [7.962, 0.588, 20.16], [1.32, 5.786, 22.066], [10.682, 4.068, 20.388], [9.417, 4.273, 16.702], [3.718, 0.543, 24.07], [9.291, 2.285, 22.256], [4.437, 9.071, 14.193], [1.28, 7.537, 24.027], [1.276, 0.542, 24.021], [5.45, 9.261, 18.706], [6.825, 5.775, 19.956], [5.428, 7.392, 20.423], [10.408, 0.536, 22.546], [4.211, 0.379, 13.267], [4.639, 0.394, 16.681], [2.665, 4.085, 20.149], [9.822, 2.563, 14.836], [2.873, 5.814, 18.246], [0.344, 9.307, 12.564], [1.884, 7.584, 16.029], [8.321, 8.488, 12.668], [9.2, 6.1, 11.475], [5.706, 5.658, 16.169], [4.114, 4.263, 16.613], [6.718, 6.819, 14.71], [3.672, 9.216, 16.097], [8.14, 5.934, 18.38], [2.6, 5.682, 16.074], [4.169, 6.05, 14.756], [0.336, 9.017, 18.174], [0.562, 9.142, 16.127], [3.004, 9.305, 18.183], [4.666, 1.875, 14.368], [4.569, 7.564, 16.753], [5.126, 7.15, 13.192], [8.407, 6.695, 13.666], [4.095, 3.999, 18.696]]}, "run_times": ["melt and quench of 2 cells with the learned potential PET-MAD, 64 runs (168 atoms): 4,384 to 7,392 s each on 4 vCPUs (AMD EPYC).", "r²SCAN relaxation, 128 runs (168 atoms): 112 to 1,447 s each on 16 vCPUs (AMD EPYC, Intel Xeon).", "HSE06 single point, 4 runs (168 atoms): 461 to 690 s each on 16 vCPUs (AMD EPYC, Intel Xeon)."]}